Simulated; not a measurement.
{"compound": "ZrCl4", "formula": "Cl4Zr", "g_per_mol": 233.0, "ligands_with_charges_guessed_from_their_bond_lengths": {"Cl": "[Cl-]"}, "crystal": "The start is a measured structure (Krebs, 1970, Zeitschrift fuer Anorganische und Allgemeine Chemie 378 263; COD 1537550). As it's used here, it's in P2/c and is made of endless chains, with 2 Cl4Zr in a primitive cell.", "method": "Plane-wave PAW DFT in VASP 6.6.1, at 520 eV, without spin–orbit coupling. rev-vdW-DF2 relaxed the crystal, with its cell and in its starting symmetry unless a mode at Γ proved clearly unstable, and the free molecule. r²SCAN-D4, r²SCAN+rVV10 and, in all but the dearest crystals, PBE0-D4 are single points on those structures. The compound is taken to stay this crystal and to evaporate whole: melting, other crystal forms, the loss of a ligand and decomposition weren't calculated, so a value doesn't show that it can be sublimed. Each molecule is in a cube that keeps it over 9 Å from its images, with a dipole correction. The crystal's k-mesh is 3×3×2 for its energies, in a primitive cell of 6.2×6.3×7.4 Å. PBE0's exact exchange is cut off at 7 Å in both phases. No other size of molecule was tried in the vapour. Every method shares rev-vdW-DF2's harmonic vibrations. The crystal has no thermal expansion or disorder, which overstates the entropy of sublimation and the pressure. The gas is ideal, with one conformer and any mirror image. Above its melting point the real pressure is the liquid's, which is lower. The vibrations come from finite differences, of 0.007 Å in the gas and 0.015 Å in the crystal, in a cell of 60 atoms at one k-point, with Phonopy and no dipole–dipole correction. Imaginary modes count as real, and none as under 8 cm⁻¹.", "known_errors": ["In a check against measurements, rev-vdW-DF2 met our marks for enthalpies and temperatures, but missed our mark for changes between like compounds. They're mostly halides, carbonyls, cyclopentadienyls and β-diketonates, with no amide or alkoxide. Some vibrations, single points and gases' shapes were redone after its first scores.", "On 69 measured crystals the enthalpy's mean error was 13% in rev-vdW-DF2, 13% in r²SCAN-D4, 19% in r²SCAN+rVV10 and 11% in PBE0-D4, with biases of +8%, +3%, +17% and +3%. Part of that is the measurements', as two of one compound differ by 13% on average, in the 39 that have several. In rev-vdW-DF2 the change between 92 like pairs was off by 14 kJ/mol (81% of its mean size), with the right sign in 40 of the 53 changes of 10 kJ/mol or more.", "On 29, the kelvins at which a measured pressure is reached were off by 8%, 12%, 8% and 12%, in that order of methods, and the pressures by a mean 1.0, 1.6, 1.0 and 1.7 powers of ten. For the 16 metal-organics, hypothetical packings included, log10 of the calculated pressure over the measured one averaged +1.2, +1.9, +0.1 and +2.4, and 9 M(acac)3's entropies of sublimation were 12 to 20% too high, which r²SCAN+rVV10's high enthalpies offset.", "Hypothetical packings were off by 24% in 25 enthalpies and 15% in 6 temperatures, in rev-vdW-DF2. The worst temperature, ZrBr4's, was off by -44%.", "A second DFT program, our DFT code, repeated 44 early crystals' static energies on the same structures. It differed by a mean 1.5% in r²SCAN+rVV10, but was always lower in rev-vdW-DF2: by 4 to 7% for compounds with carbon, and by up to 18% for halides.", "In small crystals, 680 eV (six tested) or finer grids (five) moved the static energies by 0.6% at most. Another 3 Å on the least vacuum and the mesh's least repeat (eleven) moved them by up to 0.3%, or 2% in SbI3. A larger cell for the vibrations moved six crystals' entropies by up to 1.6%, and their lowest optical modes by up to 7%, but in 39 whose first cell had forces of over 0.04 eV/Å it moved the entropy by up to 6%, and in 17 of those a low mode by 10 to 58%. ", "For a random 30 early molecules of over 35 atoms, a longer search of the gas's shapes, from another seed, gained at most 0.6 kJ/mol (0.3% of the static energy). "], "spin": {"net_unpaired_electrons": "0", "about": "No other spin of the crystal's own molecule was calculated."}, "sublimation": [{"change": "ZrCl4, crystal → ZrCl4, gas", "static_energy_kJ_per_mol": {"rev-vdW-DF2": 101.0, "r²SCAN-D4": 92.8, "r²SCAN+rVV10": 110.2, "PBE0-D4": 95.0, "range": "17.4 kJ/mol, 17% of their mean size"}, "enthalpy_at_298_K_kJ_per_mol": {"rev-vdW-DF2": 96.3, "r²SCAN-D4": 88.1, "r²SCAN+rVV10": 105.4, "PBE0-D4": 90.2, "range": "17.3 kJ/mol, 18% of their mean size"}, "entropy_at_298_K_and_1_bar_J_per_mol_K": 187, "zero_point_change_kJ_per_mol": -2.9}, {"change": "2 ZrCl4, crystal → Zr2Cl8 (the dimer), gas", "static_energy_kJ_per_mol": {"rev-vdW-DF2": 166.6, "r²SCAN-D4": 146.6, "r²SCAN+rVV10": 175.9, "PBE0-D4": 150.2, "range": "29.3 kJ/mol, 18% of their mean size"}, "enthalpy_at_298_K_kJ_per_mol": {"rev-vdW-DF2": 161.9, "r²SCAN-D4": 141.8, "r²SCAN+rVV10": 171.1, "PBE0-D4": 145.5, "range": "29.3 kJ/mol, 19% of their mean size"}, "entropy_at_298_K_and_1_bar_J_per_mol_K": 257, "zero_point_change_kJ_per_mol": -3.5}], "vapour_pressure_over_the_crystal": {"°C": [25, 75, 125, 175], "log10_Pa": {"rev-vdW-DF2": [-2.1, 0.3, 2.1, 3.5], "r²SCAN-D4": [-0.6, 1.6, 3.2, 4.5], "r²SCAN+rVV10": [-3.7, -1.0, 0.9, 2.4], "PBE0-D4": [-1.0, 1.2, 2.9, 4.2], "range": [3.1, 2.6, 2.3, 2.1]}, "K_at_which_it_is_133_Pa_(1_Torr)": {"rev-vdW-DF2": 398, "r²SCAN-D4": 364, "r²SCAN+rVV10": 437, "PBE0-D4": 373, "range": "73 K, 19% of their mean size"}, "share_of_the_molecules_there": {"ZrCl4": {"rev-vdW-DF2": 1.0, "r²SCAN-D4": 1.0, "r²SCAN+rVV10": 1.0, "PBE0-D4": 1.0}, "Zr2Cl8 (the dimer)": {"rev-vdW-DF2": 1.1e-05, "r²SCAN-D4": 8.1e-05, "r²SCAN+rVV10": 5.9e-05, "PBE0-D4": 7.9e-05}}}, "parts_of_the_first_static_energy_kJ_per_mol": {"the_D4_term_of_r²SCAN-D4": 29.7, "the_D4_term_of_PBE0-D4": 66.1}, "in_rev-vdW-DF2": {"crystal": {"density_g_per_cm3": 2.818, "lowest_optical_modes_at_Γ_cm-1": "43 52 77 77 84 91 93 94 103 116 124 128", "space_group": "P2/c", "hall_symbol": "-P 2yc", "cell_Å_and_degrees": [6.327, 7.379, 6.219, 90.0, 108.911, 90.0], "fractional_sites": "Zr 0.0000 0.1666 0.7500; Cl 0.2302 0.1090 0.4967; Cl 0.7429 0.3673 0.5155"}, "gas": {"ZrCl4": {"search": "The learned potential OrbMol-v2 relaxed 24 shaken starts, with its groups turned and its ligands swung about the metal. DFT relaxed the shape that it has in the crystal's start, and the potential's lowest. They ended within 0.3 kJ/mol.", "net_unpaired_electrons": 0, "ligand_atoms_at_bonding_distance": "Zr has 4 Cl", "dipole_D": 0.0, "symmetry_within_0.3_Å": {"symmetry_number": 12}, "lowest_modes_cm-1": "95 95 102 102 102 363 413 413 413", "structure_Å": "Zr 0.000 0.000 0.000; Cl -1.663 1.123 -1.180; Cl -0.949 -1.110 1.813; Cl 1.576 1.532 0.767; Cl 1.036 -1.545 -1.400"}, "Zr2Cl8 (the dimer)": {"search": "The learned potential OrbMol-v2 relaxed 40 shaken starts, with its groups turned and its ligands swung about the metal. DFT relaxed the shape that it has in the crystal's start, and the potential's lowest. They ended within 0.3 kJ/mol.", "net_unpaired_electrons": 0, "ligand_atoms_at_bonding_distance": "Zr has 5 Cl (×2)", "dipole_D": 0.0, "symmetry_within_0.3_Å": {"symmetry_number": 2}, "lowest_modes_cm-1": "6 22 40 47 69 82 89 92 110 115 118 123", "structure_Å": "Zr -1.015 1.751 0.222; Zr 1.015 -1.751 -0.222; Cl -1.902 2.289 -1.861; Cl 0.518 3.332 0.974; Cl -2.838 2.238 1.598; Cl 1.902 -2.289 1.861; Cl -0.518 -3.332 -0.974; Cl 2.838 -2.238 -1.598; Cl -1.027 -0.587 1.093; Cl 1.027 0.587 -1.093"}}}, "run_times": ["rev-vdW-DF2 relaxation of a crystal and its cell in VASP (10 atoms): 109 s on 16 vCPUs (AMD EPYC).", "rev-vdW-DF2 force constants of a crystal by finite differences in VASP (60 atoms): 893 s on 16 vCPUs (Intel Xeon).", "phonons and free energies from the force constants, in Phonopy (10 atoms): 2 s on 4 vCPUs (AMD EPYC).", "single points on a crystal, up to r²SCAN+rVV10, in VASP (10 atoms): 78 s on 16 vCPUs (AMD EPYC).", "single points on a crystal, up to PBE0, in VASP (10 atoms): 408 s on 16 vCPUs (AMD EPYC).", "a search of a molecule's shapes, with the learned potential OrbMol-v2, 2 runs (5 to 10 atoms): 21 to 37 s each on 8 vCPUs (AMD EPYC).", "rev-vdW-DF2 relaxation of a molecule in VASP, 4 runs (5 to 10 atoms): 72 to 581 s each on 16 vCPUs (AMD EPYC, Intel Xeon).", "rev-vdW-DF2 force constants of a molecule by finite differences in VASP, 2 runs (5 to 10 atoms): 291 to 652 s each on 16 vCPUs (AMD EPYC).", "single points on a molecule, up to r²SCAN+rVV10, in VASP, 2 runs (5 to 10 atoms): 256 to 281 s each on 16 vCPUs (AMD EPYC).", "single points on a molecule, up to PBE0, in VASP, 2 runs (5 to 10 atoms): 108 to 109 s each on 16 vCPUs (AMD EPYC)."]}